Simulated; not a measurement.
{"formula": "Mg6Ir", "space_group": "Cmcm", "property": "surface energy and work function", "of": {"face": "(0 0 1)", "terminations": ["2 Mg, with Mg at 0.79 Å beneath it as cut", "Mg, with Mg2Ir at 1.50 Å beneath it as cut"]}, "method": {"name": "r²SCAN on a slab", "program": "dft", "known_error": "In our r²SCAN tests, work functions were 0.2 eV too low on average and up to 0.7 (37 faces of 16 crystals), and five elements' mean surface energies within 21% of measurement; compounds' are untested."}, "notes": ["The surface stress is rough: in our test on one face of a metal, it went from 0.8 to 1.9 N/m with the mesh and the thickness.", "The cut breaks 42.0 Mg–Mg (2.92 to 3.46 Å) and 6.5 Mg–Ir (2.71 Å) bonds per nm², for the two new faces together.", "The slab's two sides differ, so its energy and stress are their means, and any pair of numbers is in the order of the terminations.", "The slab is bare and stoichiometric. A learned potential (PET-OMat) chose its cut and starting positions, from which r²SCAN relaxed it, with its middle held. A reconstruction may have been missed, and no other thickness was tried.", "The values leave out spin–orbit coupling."], "caution": "Some of these results are doubtful; see the notes after them.", "structure": {"cell": {"a": 8.399, "b": 7.372, "c": 9.133}, "sites": [["Mg", "8e", 0.1717, 0, 0], ["Mg", "8f", 0, 0.3333, 0.0862], ["Mg", "8g", 0.1852, 0.7131, 0.25], ["Ir", "4c", 0, 0.0318, 0.25]], "relaxed_in": "r²SCAN", "starting_structure": "a calculated one from the Alexandria database", "slab": {"atoms": 28, "thickness_A": 18.3, "surface_cell": {"a": 5.59, "b": 5.59, "gamma": 97.5}}}, "values": {"mean_surface_energy_J_per_m2": 1.04, "work_function_eV": [3.47, 3.21], "mean_tensile_surface_stress_averaged_over_directions_N_per_m": 1.2, "outer_atoms_move_out_from_slab_middle_A": [{"Mg": -0.1}, {"Mg": 0.8}]}, "ground_state": {"method": "r²SCAN", "program": "dft", "energy_above_hull_meV_per_atom": 42, "magnetic_order": "none"}, "notes_on_the_results": {"notes": ["Relaxing moves Mg atoms by up to 2.2 Å, so the values are of a face that has rearranged, and may no longer end as it was cut.", "Another cut of this face gives 1.02 J/m²."]}, "run_times": {"this_property": ["The learned potential PET-OMat, first guess at the structure, which DFT may not use (14 atoms): 14 s on 4 vCPUs (AMD EPYC).", "The learned potential PET-OMat, screening and relaxations of candidate slabs, 4 runs (at most 112 atoms): from 47 s (1 face) to 4.7 min (12 faces) on 16 vCPUs (AMD EPYC), summing to 7.5 min.", "r²SCAN relaxation in a fixed cell, 2 runs (28 atoms, 28 k-points, cell with vacuum): 4 s (4 steps) and 4 s (5 steps) on one H100 GPU.", "r²SCAN relaxation in a fixed cell, 3 runs (cell with vacuum, 4 steps): from 17 s (28 atoms, 49 k-points) to 2.3 min (42 atoms, 28 k-points) on 16 vCPUs, summing to 3.0 min.", "r²SCAN single point, 5 runs: from 9 s (14 atoms, 800 k-points) to 54 s (28 atoms, 60 k-points, cell with vacuum) on 16 vCPUs, summing to 2.4 min.", "r²SCAN single point, 2 runs (14 atoms): 2.8 min (840 k-points) and 2.8 min (720 k-points) on 4 vCPUs (Intel Xeon).", "r²SCAN single point (42 atoms, 60 k-points, cell with vacuum): 5 s on one H100 GPU.", "Together these used 3.8 vCPU-hours and 12 s of an H100.", "These runs were for 5 cuts of its faces together."]}}